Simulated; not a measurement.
{"formula": "C8H8N2Na2O14U", "space_group": "P-1", "property": "refractive index and optical absorption", "method": {"name": "r²SCAN+U by independent particles, moved to HSE06's gap, without excitons, local fields, phonons or spin–orbit coupling", "program": "dft", "known_error": "In our tests on 54 crystals with direct gaps over 1.2 eV, it missed the refractive index measured below the gap by 3% on average, while Abbe numbers were about a quarter too high, and absorption near the edge was often only half the measured."}, "notes": ["The onsets share the error of HSE06's gap.", "The remaining notes are on the crystal's structure and ground state.", "In our tests on UO₂, CeO₂ and CeF₃, the gap in r²SCAN+U was about 1 to 3 eV too narrow (against the measured gaps in Chen and Kaltsoyannis, J. Phys. Chem. C 126, 11426, 2022; Lukens et al., Chemical Science, 2023; and Itoh et al., Journal of Luminescence, 2009).", "With spin–orbit coupling a gap in r²SCAN+U is usually too narrow, so it needn't be nearer the real one than the gap without."], "caution": "Some of these results are doubtful; see the notes after them.", "structure": {"cell": {"a": 5.741, "b": 6.543, "c": 10.193, "alpha": 75.93, "beta": 84.11, "gamma": 80.78}, "sites": [["Na", "2i", 0.2155, 0.1518, 0.5052], ["U", "1a", 0, 0, 0], ["C", "2i", 0.1119, 0.503, 0.1999], ["C", "2i", 0.3311, 0.4986, 0.1034], ["C", "2i", 0.3818, 0.8206, 0.7608], ["C", "2i", 0.4624, 0.6494, 0.883], ["O", "2i", 0.0404, 0.3316, 0.8377], ["O", "2i", 0.0832, 0.3545, 0.2967], ["O", "2i", 0.1673, 0.8769, 0.3922], ["O", "2i", 0.2373, 0.972, 0.7927], ["O", "2i", 0.2341, 0.0485, 0.0852], ["O", "2i", 0.3922, 0.3687, 0.6237], ["O", "2i", 0.4435, 0.8052, 0.6435], ["N", "2i", 0.3031, 0.645, 0.9878], ["H", "2i", 0.1483, 0.9622, 0.3013], ["H", "2i", 0.2833, 0.3369, 0.704], ["H", "2i", 0.3178, 0.7844, 0.3857], ["H", "2i", 0.3985, 0.5199, 0.6096]], "relaxed_in": "r²SCAN+U (U = 1 eV on uranium)", "starting_structure": "a measured one from the Crystallography Open Database"}, "values": {"refractive_index_at_long_wavelengths": 1.73, "electronic_permittivity": 2.99, "refractive_index_at_589_nm": 1.77, "refractive_index_at_589_nm_by_polarisation": {"at 42° from b": 1.58, "at 45° from a": 1.83, "at 35° from c": 1.88}, "birefringence_at_long_wavelengths": 0.258, "birefringence_at_589_nm": 0.296, "abbe_number": 23, "onset_of_direct_absorption_at_1_per_μm_eV": 3.72, "onset_above_band_gap_eV": 0.08, "onset_of_direct_absorption_at_10_per_μm_eV": 4.19, "direct_absorption_at_589_nm_per_μm": 0, "efficiency_of_an_ideal_solar_cell_0.5_μm_thick_by_direct_absorption_percent": 0.5}, "ground_state": {"method": "r²SCAN+U", "program": "dft", "energy_above_hull_meV_per_atom": 121, "magnetic_order": "none"}, "notes_on_the_results": {"notes": ["Every transition is moved up by 1.35 eV, which makes the least direct gap 3.65 eV, as in HSE06. That is also its band gap.", "The transition across r²SCAN+U's least direct gap, at Γ, is weak: its Kane energy 2|p|²/m is 0.02 eV, as a mean over polarisations. No transition at that point up to 3.0 eV higher has a mean Kane energy of 1 eV.", "Some polarisation reaches 1 per μm at 3.65 eV, and at 4.22 eV all of them do, a spread of 0.57 eV. The first polarisation lies at 41° from a and the last at 28° from b, 74° apart. In between, the strongest absorption falls back to 0.36 per μm, at 4.02 eV.", "Up to 11 eV, the mean ε₂, smoothed by 0.1 eV, has peaks of 3.2 at 5.1 eV, 2.0 at 7.3 eV and 2.3 at 8.9 eV.", "Local fields, which are strong in a molecule or a molecular ion, would lower the index most along its bonds, and can halve the birefringence, though they hardly changed a carbonate's. With an empty 5f shell, the real absorption can begin far under HSE06's gap. UO₃'s begins about 1 eV under it (Wei et al., Chem. Sci. 16, 6744, 2025), and uranyl salts absorb from 2.5 eV (Skrodzki et al., Sci. Rep. 8, 11629, 2018), though our HSE06 gives UO₂F₂ a gap of 5.0 eV. If p, d or f levels of uranium form a band edge, spin–orbit coupling mixes them, which can brighten a weak or forbidden transition, though not one that parity forbids, and can shrink the spread between polarisations. r²SCAN+U misplaces the f levels of uranium, so the transitions from or to them are unreliable.", "Spin–orbit coupling, which is left out, narrows the band gap by 0.10 eV, and may move the onsets by as much.", "A uranyl group also absorbs light from about 2.5 eV (Skrodzki et al., 2018, Sci. Rep. 8, 11629), by an excitation within the group, which a band gap leaves out."]}, "run_times": {"this_property": ["HSE06 single point with band energies (35 atoms, 32 k-points, bands at 5 k-points): 7.2 min on 16 vCPUs (AMD EPYC).", "r²SCAN+U single point with independent-particle optics, 2 runs (35 atoms, 108 k-points): 34 s (1 k-point for the optics, 59 empty bands) and 11 min (100 empty bands, k·p interpolation between the k-points) on 16 vCPUs (AMD EPYC).", "Together these used 5.1 vCPU-hours."]}}